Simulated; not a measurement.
{"formula": "Tl2BeF4", "space_group": "Pnma", "property": "relaxed structure and formation energy", "method": {"name": "r²SCAN", "program": "our DFT code", "known_error": "On oxides and halides in our tests, it missed measured formation enthalpies by 0.07 eV per atom and volumes by 1% on average. Its competing phases and elements may have used any of our builds. Put on one zero, their energies agreed within 0.13 meV per atom in nine of ten, but about one magnetic run in fifty ended in another state."}, "notes": ["The values with spin–orbit coupling rest on a further run, with no atom moved. All the others leave it out. In our tests on six compounds, our DFT code and VASP differed by 0.01 eV per atom on average in the coupling's effect on the formation energy.", "The hull is built from a list of measured and predicted phases of these elements, in the same method. Most of those were relaxed by a learned potential and then loosely by DFT, which in a few left the potential's cell as it was.", "Without spin–orbit coupling, which lowers free atoms of Tl, Pb, Bi and Po, the cohesive energy is too high.", "A label such as Tl1 counts that element's sites, in the structure's order.", "The formation energy is relative to hcp Tl, hcp Be and F₂ molecules.", "Our list of phases has no other structure of this formula, so none was compared.", "Without spin–orbit coupling, the gap in r²SCAN of a halide of Tl or Pb is typically about 10% too narrow.", "With spin–orbit coupling a gap in r²SCAN is usually too narrow, so it needn't be nearer the real one than the gap without."], "structure": {"cell": {"a": 7.705, "b": 5.772, "c": 10.292}, "sites": [["Tl", "4c", 0.0154, 0.25, 0.1895], ["Tl", "4c", 0.3345, 0.25, 0.9085], ["Be", "4c", 0.2576, 0.25, 0.5794], ["F", "4c", 0.2009, 0.25, 0.4335], ["F", "4c", 0.4571, 0.25, 0.5927], ["F", "8d", 0.1789, 0.0295, 0.6429]], "relaxed_in": "r²SCAN", "before_relaxation": {"source": "a measured one from the Crystallography Open Database", "space_group": "Pnma", "cell": {"a": 7.683, "b": 5.831, "c": 10.353}, "sites": [["Tl", "4c", 0.0108, 0.25, 0.193], ["Tl", "4c", 0.3333, 0.25, 0.9099], ["Be", "4c", 0.2636, 0.25, 0.5802], ["F", "4c", 0.1984, 0.25, 0.4388], ["F", "4c", 0.4648, 0.25, 0.5861], ["F", "8d", 0.1915, 0.0336, 0.6477]]}}, "values": {"formation_energy_eV_per_atom": -2.64, "energy_above_hull_meV_per_atom": 0, "cohesive_energy_eV_per_atom": 4.28, "band_gap_eV": 4.77, "gap_is_direct": false, "least_direct_gap_eV": 4.81, "density_g_per_cm3": 7.16, "volume_Å3_per_atom": 16.35, "magnetic_order": "none", "formation_energy_with_spin_orbit_eV_per_atom": -2.582, "band_gap_with_spin_orbit_eV": 4.47, "least_direct_gap_with_spin_orbit_eV": 4.51, "dimensions_of_bonding": 3, "is_polar": false, "nearest_neighbours_Å": {"Be–F": 1.54, "Tl–F": 2.73}, "neighbours": {"Tl1": "9 F at 2.73 to 3.06 Å", "Tl2": "11 F at 2.90 to 3.38 Å and 1 Be at 3.26 Å", "Be": "4 F (1 at 1.54, 2 at 1.55 and 1 at 1.56 Å) [BeF₄ tetrahedron]", "F1": "1 Be at 1.56 Å and 5 Tl at 2.73 to 3.26 Å", "F2": "1 Be at 1.54 Å and 5 Tl at 2.91 to 3.38 Å", "F3": "1 Be at 1.55 Å and 5 Tl at 2.80 to 3.25 Å"}, "shortest_distances_of_other_pairs_Å": {"Tl–Tl": 3.8}, "lowest_mixture_of_other_formulas": [{"formula": "Tl3BeF5", "space_group": "I4/mcm", "share_of_atoms": 0.643, "formation_energy_eV_per_atom": -2.462, "structure_is_from": "Alexandria"}, {"formula": "TlBeF3", "space_group": "Pnma", "share_of_atoms": 0.357, "formation_energy_eV_per_atom": -2.912, "structure_is_from": "Alexandria"}], "energy_above_that_mixture_meV_per_atom": -17}, "measured": ["Measured at 100 K: a = 7.683 Å, b = 5.831 Å and c = 10.353 Å (Acta Crystallographica C, 2005; COD 2015125). The relaxed volume is 1.3% smaller. In the measured cell, the relaxed fractional coordinates put every atom within 0.12 Å of its measured place.", "Measured: volume 16.79 Å³/atom (200 K, diffraction).", "Measured: volume 17.01 Å³/atom (300 K, diffraction).", "Measured: volume 16.41 Å³/atom (2 K, diffraction)."], "notes_on_the_results": {"notes": ["DFT reaches this structure both by itself and after a learned potential has taken the relaxation's first steps. No distortion of lower symmetry was looked for, except any that an order of spins or orbitals brings, so the crystal may be unstable against one.", "Through its 9 F, Tl1 shares faces with 8 Tl, edges with 2 Tl and 3 Be, and corners with 6 Tl and 3 Be. Through its 11 F, Tl2 shares faces with 10 Tl and 2 Be, edges with 2 Be, and corners with 10 Tl and 1 Be. Through its 4 F, Be shares faces with 2 Tl, edges with 5 Tl, and corners with 4 Tl.", "No moments survive from a start with parallel spins.", "The band gap is indirect, from the zone-boundary point k = (0, 0.5, 0.5) to a point near k = (0.5, 0.38, 0). The least direct gap lies at a point near k = (0.48, 0.35, 0). Here k is in the reciprocal axes of the conventional cell."]}, "run_times": {"relaxation_and_ground_state": ["Our DFT code, r²SCAN single point, 3 runs (28 atoms): from 12 s (18 k-points) to 58 s (24 k-points, spin-polarised) on 4 vCPUs (AMD EPYC), summing to 2.1 min.", "Our DFT code, r²SCAN relaxation, 4 runs (28 atoms): from 9 s (18 k-points, 4 steps) to 17 s (18 k-points, 7 steps) on 16 vCPUs (AMD EPYC), summing to 54 s.", "Our DFT code, r²SCAN single point with band energies, 2 runs (28 atoms, 24 k-points): 17 s (bands at 59 k-points) and 20 s (bands at 26 k-points) on 16 vCPUs.", "Our DFT code, r²SCAN single point with band energies, 2 runs (28 atoms, 24 k-points, bands at 7 k-points): 17 to 19 s each on 4 vCPUs (AMD EPYC).", "Our DFT code, r²SCAN+SOC single point with band energies, 2 runs (28 atoms, 18 k-points): 24 s (bands at 15 k-points) and 26 s (with a search for the band edges over many further k-points) on 16 vCPUs (AMD EPYC).", "Together these used 48 vCPU-minutes."]}}